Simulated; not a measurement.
{"formula": "BiMgVO5", "space_group": "P2_1/c", "property": "electronic permittivity and Born charges", "method": {"name": "HSE06 perturbation theory, with the ions held, on the structure from r²SCAN", "program": "dft", "known_error": "In our tests of HSE06 on 19 crystals without moments, the electronic permittivity was typically 2% from the measured one, and at worst 35% too low."}, "notes": ["The indices and the reflectance, at normal incidence, hold well below the gap and above the vibrations, and the polarisability is by Clausius and Mossotti's relation. A single permittivity is a mean over directions, and the single index and the reflectance follow from the mean electronic permittivity. The principal indices are listed lowest first, and the birefringence is their spread.", "Tensors have x along a and y in the plane of a and b, and a Born tensor is that of the atom at its site's listed position, with a row for each direction of the field. An element's sites are numbered in the structure's order.", "The structure's stability wasn't tested in HSE06.", "The values leave out spin–orbit coupling.", "The remaining notes are on the crystal's structure and ground state.", "With spin–orbit coupling a gap in r²SCAN is usually too narrow, so it needn't be nearer the real one than the gap without."], "caution": "The crystal's structure or ground state is in some doubt; see the notes after the results.", "structure": {"cell": {"a": 5.31, "b": 11.605, "c": 7.847, "beta": 113.03}, "sites": [["Bi", "4e", 0.0656, 0.0947, 0.1796], ["Mg", "4e", 0.4491, 0.079, 0.8236], ["V", "4e", 0.1897, 0.6492, 0.9732], ["O", "4e", 0.1493, 0.1729, 0.6311], ["O", "4e", 0.2373, 0.0261, 0.9837], ["O", "4e", 0.2569, 0.5731, 0.1741], ["O", "4e", 0.2958, 0.5699, 0.8261], ["O", "4e", 0.3261, 0.7145, 0.5155]], "relaxed_in": "r²SCAN", "starting_structure": "a calculated one from the Materials Project"}, "values": {"electronic_permittivity": 3.94, "refractive_index": 1.99, "principal_refractive_indices": [1.844, 2.033, 2.073], "birefringence": 0.23, "reflectance_below_the_gap": 0.109, "electronic_polarisability_Å3_per_formula_unit": 13.2, "electronic_permittivity_tensor": [[3.51, 0, -0.26], [0, 4.3, 0], [-0.26, 0, 4.02]], "born_charges_e": [{"site": "Bi", "mean": 4.18, "tensor": [[3.38, -0.39, -0.76], [-1.38, 4.95, -0.39], [-0.56, -0.45, 4.2]]}, {"site": "Mg", "mean": 2.55, "tensor": [[2.9, 0.02, 0.27], [0.42, 2.28, 0.24], [0.12, 0.14, 2.47]]}, {"site": "V", "mean": 3.8, "tensor": [[2.85, 0, -0.46], [-0.47, 4.51, 0.24], [-0.6, -0.24, 4.04]]}, {"site": "O1", "mean": -1.56, "tensor": [[-2.01, 0.02, -0.78], [-0.46, -1.43, -0.41], [-0.78, -0.14, -1.26]]}, {"site": "O2", "mean": -2.26, "tensor": [[-2.17, 0.16, 0.57], [-0.03, -2.0, -0.73], [0.37, -0.91, -2.62]]}, {"site": "O3", "mean": -2.25, "tensor": [[-1.92, -0.22, 0.8], [-0.32, -1.6, 1.25], [1.11, 1.26, -3.24]]}, {"site": "O4", "mean": -2.31, "tensor": [[-1.77, 0.52, 0.78], [0.7, -2.78, -1.56], [0.75, -1.72, -2.38]]}, {"site": "O5", "mean": -2.13, "tensor": [[-1.26, 0.42, -0.42], [0.37, -3.93, 0.13], [-0.4, -0.07, -1.2]]}]}, "ground_state": {"method": "r²SCAN", "program": "dft", "energy_above_hull_meV_per_atom": 0, "magnetic_order": "none"}, "notes_on_the_results": {"notes": ["The remaining notes are on the crystal's structure and ground state.", "Learned potentials relaxed some other structures of this formula and put them higher, and DFT didn't calculate them, so one may still be lower.", "The ground state's band edges weren't searched for again with spin–orbit coupling, so its gap with that may be too wide.", "Without spin–orbit coupling, a wide gap in r²SCAN of an oxide of Bi is typically within about 10% of the measured edge of absorption."]}, "run_times": {"this_property": ["HSE06 single point (32 atoms, 6 k-points): 24 s on 16 vCPUs (AMD EPYC).", "HSE06 DFPT permittivity and Born charges with their ground state (32 atoms, 6 k-points, further k-points of its own for the field's response): 2.1 min on 16 vCPUs (AMD EPYC).", "Together these used 40 vCPU-minutes."]}}